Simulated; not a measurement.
{"formula": "C8H10Br2N6Zn", "space_group": "P-1", "property": "band gap", "method": {"name": "HSE06, without phonons or spin–orbit coupling, but for the values that name the coupling", "program": "dft", "known_error": ""}, "notes": ["Coordinates of k are in the reciprocal axes of the conventional cell."], "structure": {"cell": {"a": 6.566, "b": 7.246, "c": 15.152, "alpha": 79.89, "beta": 83.37, "gamma": 62.41}, "sites": [["Zn", "2i", 0.2322, 0.4236, 0.2552], ["C", "2i", 0.0049, 0.7325, 0.5901], ["C", "2i", 0.0347, 0.7479, 0.9814], ["C", "2i", 0.0968, 0.5844, 0.8532], ["C", "2i", 0.1634, 0.3709, 0.6256], ["C", "2i", 0.1899, 0.6177, 0.922], ["C", "2i", 0.2663, 0.5283, 0.4909], ["C", "2i", 0.2709, 0.2023, 0.0957], ["C", "2i", 0.2994, 0.3448, 0.5481], ["N", "2i", 0.0125, 0.5615, 0.6467], ["N", "2i", 0.1326, 0.0756, 0.3895], ["N", "2i", 0.1263, 0.7184, 0.5113], ["N", "2i", 0.131, 0.329, 0.1566], ["N", "2i", 0.1913, 0.1631, 0.0266], ["N", "2i", 0.4979, 0.1152, 0.103], ["H", "2i", 0.1252, -0.0503, 0.4305], ["H", "2i", 0.0938, 0.7814, 0.0381], ["H", "2i", 0.2072, 0.0545, 0.3277], ["H", "2i", 0.1669, 0.2373, 0.6721], ["H", "2i", 0.2057, 0.4853, 0.8037], ["H", "2i", 0.374, 0.5455, 0.9286], ["H", "2i", 0.3567, 0.5213, 0.4258], ["H", "2i", 0.4182, 0.1904, 0.5314], ["H", "2i", 0.3964, 0.9848, 0.9412], ["H", "2i", 0.4357, 0.8763, 0.8415], ["Br", "2i", 0.2088, 0.7627, 0.2093], ["Br", "2i", 0.4007, 0.8117, 0.6892]], "relaxed_in": "r²SCAN+rVV10", "starting_structure": "a measured one from the Crystallography Open Database"}, "values": {"band_gap_eV": 3.8, "gap_type": "indirect, but nearly direct", "valence_top_at": "Γ", "conduction_bottom_at": "zone-boundary point k = (0, 0.5, 0)", "least_direct_gap_eV": 3.82, "least_direct_gap_at": "zone-boundary point k = (0, 0.5, 0)", "band_gap_with_spin_orbit_eV": 3.8}, "ground_state": {"method": "r²SCAN+rVV10", "program": "dft", "energy_above_hull_meV_per_atom": 152, "band_gap_eV": 2.97, "magnetic_order": "none"}, "notes_on_the_results": {"notes": ["Spin–orbit coupling doesn't change the gap in r²SCAN on this structure, and so is taken not to change HSE06's.", "The remaining notes are on the crystal's structure and ground state.", "Its volume ends 6% smaller than in the measured structure from which it began. The calculation leaves out thermal and zero-point expansion."]}, "run_times": {"this_property": ["HSE06 single point with band energies (54 atoms, 18 k-points, bands at 8 k-points): 48 s on 32 vCPUs (Intel Xeon).", "r²SCAN single point, 2 runs (54 atoms): 8 s (24 k-points) and 41 s (72 k-points) on 16 vCPUs (Intel Xeon).", "r²SCAN single point with band energies, 2 runs (54 atoms, 24 k-points): 28 s (bands at 68 k-points) and 35 s (bands at 66 k-points) on 16 vCPUs (Intel Xeon).", "r²SCAN+SOC single point with band energies (54 atoms, 24 k-points, with a search for the band edges over many further k-points): 27 s on 16 vCPUs (Intel Xeon).", "Together these used 63 vCPU-minutes.", "Of these, the runs added for a study of the band edges with spin–orbit coupling (methods run: r²SCAN, r²SCAN+SOC) used 37 vCPU-minutes.", "A calculation may also rest on runs that weren't added for it."]}}